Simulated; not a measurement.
{"formula": "Co2F5", "space_group": "P-1", "property": "magnetic ground state among collinear orders", "method": {"name": "r²SCAN+U (U = 2.3 eV on Co)", "program": "dft", "known_error": "On oxides and halides with a U in our tests, it told rightly whether a magnet has a net moment or is an antiferromagnet in 158 of 184, missed measured ordered moments by 0.3 μB on average, and gave an order to 10 of 11 that really have none. Its competing phases and elements may have used any of our builds. Put on one zero, their energies agreed within 0.13 meV per atom in nine of ten, but about one magnetic run in fifty ended in another state."}, "notes": ["The moments are spins alone, and a site's is that within a sphere whose radius is about 0.4 of its atom's shortest bond.", "A label such as Co1 counts that element's sites, in the structure's order.", "In our tests on five chlorides and bromides, the gap in r²SCAN with a U was up to 1.5 eV too narrow. We have tested no fluoride, whose gap may be several eV too narrow.", "With a U, an order of the d orbitals can distort a crystal far more than it really does."], "caution": "Some of these results are doubtful; see the notes after them.", "structure": {"cell": {"a": 4.774, "b": 5.493, "c": 6.722, "alpha": 102.73, "beta": 109.42, "gamma": 90.4}, "sites": [["Co", "2i", 0.1004, 0.2168, 0.2172], ["Co", "2i", 0.3912, 0.2882, 0.7823], ["F", "2i", 0.0186, 0.4656, 0.7177], ["F", "2i", 0.1618, 0.9583, 0.7073], ["F", "2i", 0.2183, 0.8801, 0.0916], ["F", "2i", 0.3652, 0.3654, 0.0954], ["F", "2i", 0.4027, 0.2457, 0.4873]], "relaxed_in": "r²SCAN+U (U = 2.3 eV on Co)", "starting_structure": "a calculated one from the Alexandria database"}, "values": {"magnetic_order": "ferrimagnetic", "kind_of_order_is_decided_in_this_method": true, "net_moment_μB_per_formula_unit": 1.0, "magnetisation_T": 0.14, "site_moments_μB": {"Co1": 3.07, "Co2": -2.57, "F5": 0.09, "F1": 0.12, "F2": 0.13, "F3": 0.09}, "list_of_orders": [{"order": "the ground state's order (spins opposed in none of the Co2–Co2 pairs at 3.18 Å, none of the Co1–Co1 pairs at 3.19 Å, all of the Co1–Co2 pairs at 3.49 Å, all at 3.61 Å and all at 3.71 Å)", "energy_meV_per_magnetic_atom": -46}, {"order": "spins opposed in none of the Co2–Co2 pairs at 3.18 Å, none of the Co1–Co1 pairs at 3.19 Å, none of the Co1–Co2 pairs at 3.49 Å, all at 3.61 Å and all at 3.71 Å", "energy_meV_per_magnetic_atom": -45}, {"order": "spins opposed in all of the Co2–Co2 pairs at 3.18 Å, all of the Co1–Co1 pairs at 3.19 Å, all of the Co1–Co2 pairs at 3.49 Å, all at 3.61 Å and half at 3.71 Å", "energy_meV_per_magnetic_atom": -40}, {"order": "parallel spins", "energy_meV_per_magnetic_atom": 0}]}, "ground_state": {"method": "r²SCAN+U", "program": "dft", "energy_above_hull_meV_per_atom": 28}, "notes_on_the_results": {"notes": ["By their coarse meshes of k-points, the list's energies can be several meV off.", "The crystal's relaxation began in space group C2/c with 14 atoms in the primitive cell, and didn't keep that symmetry.", "Spins are parallel out to 3.19 Å, and opposed in all of the Co1–Co2 pairs at 3.51 Å and in all at 3.60 Å. The pairs that F bridges at over 140° are Co–F–Co at 3.62 Å (143°), all opposed.", "This is the lowest state found from 35 collinear starts. The list's distances and energies, per Co, are from rougher runs with fewer k-points, on the structure relaxed from parallel spins. With the two compared states relaxed and with the full k-points, this state lies 49 meV per Co below parallel spins. The list leaves out further states, from −39 up.", "The electrons with a U may settle in several states, and this is the lowest that a search found in this cell. The orbitals with a U have less symmetry than the starting structure, and the atoms were free to follow."]}}